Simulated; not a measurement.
{"formula": "BiRh2Te2", "space_group": "P6_3/mmc", "property": "orbital make-up of the electronic states", "method": {"name": "r²SCAN+rVV10, with Löwdin's projections of the states", "program": "our DFT code", "known_error": "In our tests on 61 crystals, our DFT code and VASP agreed within 0.05 eV on a centre and 1 point on a share nine times in ten, but another choice of orbitals often changes a share by 10 to 60% of itself, and typically moves a centre by 0.1 eV, or by 0.3 for an early metal's d and 0.7 for a metal's p."}, "notes": ["Our DFT code projects the states on free atoms' orbitals, made orthogonal by Löwdin's method, and our own script averages over energy, so counts and shares are approximate.", "A shell's centre is the mean energy of the middle 80% of its filled states, over all its element's atoms, and its marks are the means around their 10% and 90% points. Its count includes its share of the bonds, so a formally empty shell has one too.", "Energies are from the Fermi level, and states are counted down to −12 eV, or −17 for Bi 6s, Bi 6p, Te 5s and Te 5p. A shell may have gaps between its marks, so its centre is a mean and needn't be a level. Weight in a distant band can pull a mark far out, and the centre too.", "Densities of states are of both spins, and are converged to about 5%, except beside narrow peaks and in dips. Those at the Fermi level are averaged over about 0.1 eV, so beside a steep edge they take in its tail.", "The rest of the states lies in shells that aren't named, such as most elements' outer s, or in no orbital, as between the atoms. Most metals' empty p shells aren't projected on, so their neighbours' counts and shares take in part of that weight.", "These states are calculated without spin–orbit coupling, which would split Bi 6p and Te 5p."], "structure": {"cell": {"a": 3.995, "c": 16.588}, "sites": [["Bi", "2c", "1/3", "2/3", 0.25], ["Rh", "4e", 0, 0, 0.1607], ["Te", "4f", "1/3", "2/3", 0.5818]], "relaxed_in": "r²SCAN+rVV10", "starting_structure": "a calculated one from the Alexandria database"}, "values": {"filled_shells": {"Bi 6s": {"electrons_per_atom": 1.7, "centre_eV": -11.57, "lower_mark_eV": -12.7, "upper_mark_eV": -7.0}, "Bi 6p": {"electrons_per_atom": 3.1, "centre_eV": -3.76, "lower_mark_eV": -6.0, "upper_mark_eV": -0.9}, "Rh 4d": {"electrons_per_atom": 8.4, "centre_eV": -2.66, "lower_mark_eV": -4.7, "upper_mark_eV": -1.0}, "Te 5s": {"electrons_per_atom": 1.8, "centre_eV": -11.68, "lower_mark_eV": -12.6, "upper_mark_eV": -7.6}, "Te 5p": {"electrons_per_atom": 4.0, "centre_eV": -3.47, "lower_mark_eV": -5.5, "upper_mark_eV": -0.8}}, "states_at_the_fermi_level_per_eV_per_atom": 0.4, "mean_states_per_eV_per_atom_in_ranges_from_the_fermi_level": {"−1.5 to 0 eV": 0.71, "−0.3 to 0 eV": 0.41, "0 to 0.3 eV": 0.43, "0 to 1.5 eV": 0.51}, "shares_at_the_fermi_level_percent": {"Rh 4d": 40, "Te 5p": 39, "Bi 6p": 14, "Te 5s": 2, "Bi 6s": 1, "the rest": 4}, "states_at_the_fermi_level_per_eV_per_atom_of_its_element": {"Bi 6s": 0.013, "Bi 6p": 0.28, "Rh 4d": 0.4, "Te 5s": 0.022, "Te 5p": 0.39}}, "ground_state": {"method": "r²SCAN+rVV10", "program": "our DFT code", "energy_above_hull_meV_per_atom": 96, "magnetic_order": "none"}, "notes_on_the_results": {"notes": ["Within 1.5 eV of the Fermi level the density of states, per eV and atom and averaged over about 0.1 eV, is highest (1.14) at the lower end of that range. Within 1.5 eV of the Fermi level it is lowest (0.40) at the Fermi level."]}, "run_times": {"this_property": ["Our DFT code, r²SCAN+rVV10 single point with density of states (10 atoms, 300 k-points, 1,444-point k-mesh for the density of states): 27 s on 16 vCPUs (Intel Xeon)."]}}